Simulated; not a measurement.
{"formula": "ScZr2Ga6", "space_group": "P6/mmm", "property": "plasma frequency and Fermi velocity", "method": {"name": "r²SCAN", "program": "The DFT code and BoltzTraP2 26.3.1", "known_error": "In our tests on 28 metals, its plasma frequencies missed the measured ones by 13% in the median and were mostly too high, most of all in the magnets Fe and FeSn, at 1.7 and 2.6 times the measured."}, "notes": ["BoltzTraP2 interpolated the bands from 273 irreducible k-points. The sums over the Fermi surface are at 300 K, without spin–orbit coupling. The plasma frequency is Drude's, unscreened. All electrons are taken to have one mean free path λ, which isn't calculated. Correlations that make electrons heavier are left out."], "values": {"plasma_frequency_eV": 3.74, "rms_fermi_velocity_1e5_m_per_s": 5.31, "resistivity_times_mean_free_path_1e-16_ohm_m2": 19.7, "lowest_plasma_frequency_eV": 3.16, "highest_plasma_frequency_eV": 4.0, "resistivity_times_mean_free_path_along_best_axis_1e-16_ohm_m2": 17.0, "resistivity_times_mean_free_path_along_worst_axis_1e-16_ohm_m2": 28.5}, "structure": {"cell": {"a": 7.099, "c": 3.677}, "sites": [["Sc", "1a", 0, 0, 0], ["Zr", "2c", "1/3", "2/3", 0], ["Ga", "6k", 0.3335, 0, 0.5]], "relaxed_in": "r²SCAN", "starting_structure": "a calculated one from the Alexandria database"}, "ground_state": {"method": "r²SCAN", "program": "dft", "energy_above_hull_meV_per_atom": 61, "magnetic_order": "none"}, "notes_on_the_results": {"notes": ["The plasma frequency is 4.00 eV in the ab plane and 3.16 along c, with a root mean square of 3.74. On their own k-mesh, these sums have 0.34 states per eV and atom at the Fermi level.", "The resistivity times λ is 17.0 × 10⁻¹⁶ Ω m² in the ab plane and 28.5 along c, with a harmonic mean of 19.7."]}, "run_times": {"this_property": ["r²SCAN single point with band energies (9 atoms, 396 k-points, bands at 56 k-points): 9 s on 4 vCPUs (AMD EPYC).", "r²SCAN single point with band energies, 4 runs (9 atoms, 396 k-points): from 6 s (bands at 273 k-points) to 9 s (bands at 140 k-points) on 16 vCPUs, summing to 29 s.", "BoltzTraP2, band interpolation and Boltzmann transport, 3 runs (9 atoms, 6 bands): from 6 s (56 irreducible k-points) to 8 s (273 irreducible k-points) on 4 vCPUs (AMD EPYC), summing to 21 s.", "Together these used 9.7 vCPU-minutes."]}}